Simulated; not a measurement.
{"material": "Ag(001) on NiSi(111) (MnP structure)", "family": "metal films on silicides and a germanide", "design": {"metal": "Ag(001)", "substrate": "NiSi(111)"}, "interface": "Ag(001) on NiSi(111) (MnP structure)", "metal_structure": "fcc", "model": "A clean film on a clean face, at 0 K. It is strained to a common cell with at least six of its atoms to a layer, and never to a smaller one or a multiple of that, even where the two lattices match, so it usually meets the face at many different sites. The work of adhesion is the work to part them, or twice the metal's surface energy if that is less. The contact angle follows from it by the Young–Dupré equation.", "method": "r²SCAN+rVV10 with PAW at 450 eV, in the DFT code. The learned potential PET-MAD searched for the face's reconstruction and the film's placing, and DFT relaxed the lowest that it found, with the ceramic's lower half held and the film's outer layers rigid. There is no dipole correction. Each material's crystal and surface energy, and an insulator's band edges, were calculated once beforehand, and aren't among this design's timed runs.", "check_against_measurements": {"summary": "No measurement of wetting was found for these crystals, so the values are unchecked. On insulating oxides and halides, the same method's changes were 0.73 J/m² off, against 0.84 for predicting none.", "properties": {}}, "work_of_adhesion_J_per_m2": 2.14, "work_to_part_J_per_m2": 2.14, "work_to_part_before_sides_relax_J_per_m2": 2.28, "work_to_part_by_PET_MAD_J_per_m2": 1.74, "given_back_as_sides_relax_J_per_m2": {"film": 0.1, "ceramic": 0.04}, "contact_angle_degrees": 49, "metal_surface_energy_J_per_m2": 1.29, "ceramic_surface_energy_mean_of_both_faces_J_per_m2": 2.08, "first_layer_above_highest_ceramic_atom_angstrom": 1.74, "first_layer_to_nearest_ceramic_atom": {"Ag–Ni": {"least_angstrom": 2.41, "mean_angstrom": 2.72, "film_atoms": 9, "film_atoms_near_the_least": 5, "near_means_within_angstrom": 0.35}, "Ag–Si": {"least_angstrom": 2.51, "mean_angstrom": 2.75, "film_atoms": 9, "film_atoms_near_the_least": 7, "near_means_within_angstrom": 0.35}}, "in_the_top_angstrom_of_a_cell_of_the_bare_face": "3 Ni and 4 Si", "area_angstrom2": 75.8, "film_principal_strains": [0.0265, -0.0122], "angle_as_laid_between_film_shortest_in_plane_bond_and_face_shortest_repeat_degrees": 44.6, "k_mesh": [4, 2, 1], "crystals": ["NiSi is indexed in Pnma, with a = 5.106 Å, b = 3.337 Å, c = 5.549 Å, as DFT relaxed it. It started from the Crystallography Open Database's entry 2300558, which PET-MAD relaxed first."], "structure_relaxed_by_PET_MAD": {"cell_angstrom": [[-1.825, 6.212, 0.0], [-10.375, -6.212, 0.0], [0.0, 0.0, 27.914]], "elements": ["Ni", "Ni", "Si", "Si", "Ni", "Ni", "Si", "Si", "Si", "Si", "Ni", "Ni", "Si", "Si", "Ni", "Ni", "Ni", "Ni", "Si", "Si", "Ni", "Ni", "Si", "Si", "Si", "Si", "Ni", "Ni", "Si", "Si", "Ni", "Ni", "Ni", "Ni", "Si", "Si", "Ni", "Ni", "Si", "Si", "Si", "Si", "Ni", "Ni", "Si", "Si", "Ni", "Ni", "Ni", "Ni", "Si", "Si", "Ni", "Ni", "Si", "Si", "Si", "Si", "Ni", "Ni", "Si", "Si", "Ni", "Ni", "Ag", "Ag", "Ag", "Ag", "Ag", "Ag", "Ag", "Ag", "Ag", "Ag", "Ag", "Ag", "Ag", "Ag", "Ag", "Ag", "Ag", "Ag", "Ag", "Ag", "Ag", "Ag", "Ag", "Ag", "Ag", "Ag", "Ag", "Ag", "Ag", "Ag", "Ag", "Ag", "Ag", "Ag", "Ag", "Ag"], "positions_angstrom": [[-3.562, 3.434, 5.5], [-7.837, -2.779, 5.5], [-5.725, 2.966, 5.784], [-9.999, -3.246, 5.784], [-5.587, -1.669, 6.157], [-11.687, -1.669, 6.157], [-4.024, -0.013, 6.136], [-10.124, -0.013, 6.136], [-1.659, -0.665, 6.048], [-7.759, -0.665, 6.048], [-6.199, 0.843, 6.418], [-10.474, -5.369, 6.418], [-1.908, 2.265, 6.472], [-8.008, 2.265, 6.472], [-4.117, 1.948, 7.347], [-8.392, -4.264, 7.347], [-3.238, -1.781, 7.529], [-9.338, -1.781, 7.529], [-11.575, -2.106, 8.31], [-5.475, -2.106, 8.31], [-1.101, -0.59, 8.47], [-7.201, -0.59, 8.47], [-5.799, 1.17, 8.656], [-10.074, -5.042, 8.656], [-3.348, 0.187, 8.691], [-9.448, 0.187, 8.691], [-1.939, 1.95, 8.837], [-8.039, 1.95, 8.837], [-3.658, 3.48, 9.061], [-7.932, -2.732, 9.061], [-5.898, 3.158, 9.784], [-10.173, -3.054, 9.784], [-5.059, -0.57, 10.064], [-11.155, -0.575, 10.063], [-3.005, 5.331, 10.784], [-7.297, -0.875, 10.78], [-2.898, 0.649, 10.972], [-9.02, 0.655, 10.997], [-1.495, 2.402, 11.156], [-7.606, 2.419, 11.144], [-5.143, 1.43, 11.182], [-9.432, -4.793, 11.185], [-3.746, 3.183, 11.361], [-8.03, -3.032, 11.372], [-3.649, -1.511, 11.535], [-9.746, -1.512, 11.539], [-1.621, 4.367, 12.346], [-5.909, -1.835, 12.336], [-0.727, 0.648, 12.529], [-6.832, 0.685, 12.486], [-2.952, 0.404, 13.305], [-9.046, 0.331, 13.342], [-4.744, 1.83, 13.463], [-9.006, -4.445, 13.448], [-3.177, 3.37, 13.751], [-7.502, -2.887, 13.806], [-0.832, 2.584, 13.803], [-6.952, 2.61, 13.754], [-3.598, -1.908, 13.733], [-9.684, -1.906, 13.741], [-5.245, -0.314, 13.993], [-11.431, -0.354, 14.099], [-3.297, 5.46, 14.478], [-7.368, -0.775, 14.337], [-14.212, 1.39, 16.044], [-12.144, -0.714, 16.483], [-12.148, 3.344, 16.184], [-16.246, -0.675, 16.208], [-14.445, -2.827, 16.156], [-18.412, -2.703, 16.109], [-18.404, 1.262, 16.01], [-20.482, -4.834, 16.062], [-20.623, -0.811, 16.509], [-14.231, 3.354, 18.291], [-12.217, 1.38, 18.314], [-10.271, -0.741, 18.455], [-16.307, 1.342, 18.238], [-14.327, -0.714, 18.285], [-18.365, -0.726, 18.266], [-16.426, -2.816, 18.257], [-20.478, -2.878, 18.322], [-18.489, -4.838, 18.255], [-14.256, 1.332, 20.376], [-12.292, -0.739, 20.376], [-12.153, 3.402, 20.376], [-16.359, -0.739, 20.376], [-14.395, -2.81, 20.376], [-18.462, -2.81, 20.376], [-18.323, 1.332, 20.376], [-20.564, -4.88, 20.376], [-20.425, -0.739, 20.376], [-14.187, 3.402, 22.414], [-12.223, 1.332, 22.414], [-10.259, -0.739, 22.414], [-16.289, 1.332, 22.414], [-14.326, -0.739, 22.414], [-18.392, -0.739, 22.414], [-16.428, -2.81, 22.414], [-20.495, -2.81, 22.414], [-18.531, -4.88, 22.414]]}, "structure_relaxed_by_DFT": {"cell_angstrom": [[-1.825, 6.212, 0.0], [-10.375, -6.212, 0.0], [0.0, 0.0, 27.914]], "elements": ["Ni", "Ni", "Si", "Si", "Ni", "Ni", "Si", "Si", "Si", "Si", "Ni", "Ni", "Si", "Si", "Ni", "Ni", "Ni", "Ni", "Si", "Si", "Ni", "Ni", "Si", "Si", "Si", "Si", "Ni", "Ni", "Si", "Si", "Ni", "Ni", "Ni", "Ni", "Si", "Si", "Ni", "Ni", "Si", "Si", "Si", "Si", "Ni", "Ni", "Si", "Si", "Ni", "Ni", "Ni", "Ni", "Si", "Si", "Ni", "Ni", "Si", "Si", "Si", "Si", "Ni", "Ni", "Si", "Si", "Ni", "Ni", "Ag", "Ag", "Ag", "Ag", "Ag", "Ag", "Ag", "Ag", "Ag", "Ag", "Ag", "Ag", "Ag", "Ag", "Ag", "Ag", "Ag", "Ag", "Ag", "Ag", "Ag", "Ag", "Ag", "Ag", "Ag", "Ag", "Ag", "Ag", "Ag", "Ag", "Ag", "Ag", "Ag", "Ag", "Ag", "Ag"], "positions_angstrom": [[-3.562, 3.434, 5.5], [-7.837, -2.779, 5.5], [-5.725, 2.966, 5.784], [-9.999, -3.246, 5.784], [-5.587, -1.669, 6.157], [-11.687, -1.669, 6.157], [-4.024, -0.013, 6.136], [-10.124, -0.013, 6.136], [-1.659, -0.665, 6.048], [-7.759, -0.665, 6.048], [-6.199, 0.843, 6.418], [-10.474, -5.369, 6.418], [-1.908, 2.265, 6.472], [-8.008, 2.265, 6.472], [-4.117, 1.948, 7.347], [-8.392, -4.264, 7.347], [-3.238, -1.781, 7.529], [-9.338, -1.781, 7.529], [-11.575, -2.106, 8.31], [-5.475, -2.106, 8.31], [-1.101, -0.59, 8.47], [-7.201, -0.59, 8.47], [-5.799, 1.17, 8.656], [-10.074, -5.042, 8.656], [-3.348, 0.187, 8.691], [-9.448, 0.187, 8.691], [-1.939, 1.95, 8.837], [-8.039, 1.95, 8.837], [-3.658, 3.48, 9.061], [-7.932, -2.732, 9.061], [-5.898, 3.158, 9.784], [-10.173, -3.054, 9.784], [-5.05, -0.58, 10.05], [-11.146, -0.586, 10.055], [-3.007, 5.323, 10.784], [-7.294, -0.889, 10.784], [-2.899, 0.644, 10.978], [-9.023, 0.641, 11.006], [-1.494, 2.404, 11.153], [-7.606, 2.41, 11.14], [-5.15, 1.419, 11.161], [-9.434, -4.804, 11.17], [-3.753, 3.17, 11.354], [-8.032, -3.045, 11.367], [-3.648, -1.524, 11.521], [-9.749, -1.53, 11.538], [-1.617, 4.366, 12.339], [-5.898, -1.851, 12.333], [-0.727, 0.646, 12.513], [-6.835, 0.674, 12.465], [-2.952, 0.37, 13.301], [-9.036, 0.303, 13.346], [-4.741, 1.811, 13.419], [-8.993, -4.465, 13.416], [-3.185, 3.354, 13.726], [-7.491, -2.909, 13.782], [-0.829, 2.576, 13.792], [-6.935, 2.59, 13.746], [-3.586, -1.932, 13.699], [-9.673, -1.935, 13.723], [-5.231, -0.315, 13.97], [-11.413, -0.36, 14.07], [-3.275, 5.445, 14.443], [-7.341, -0.803, 14.3], [-14.228, 1.37, 16.045], [-12.136, -0.723, 16.449], [-12.148, 3.331, 16.172], [-16.266, -0.693, 16.189], [-14.455, -2.822, 16.125], [-18.416, -2.72, 16.102], [-18.379, 1.272, 16.01], [-20.492, -4.83, 16.061], [-20.614, -0.806, 16.46], [-14.226, 3.347, 18.218], [-12.219, 1.375, 18.243], [-10.263, -0.733, 18.381], [-16.294, 1.345, 18.172], [-14.329, -0.726, 18.223], [-18.366, -0.722, 18.202], [-16.428, -2.827, 18.191], [-20.484, -2.88, 18.247], [-18.498, -4.834, 18.18], [-14.254, 1.333, 20.258], [-12.29, -0.738, 20.258], [-12.151, 3.404, 20.258], [-16.357, -0.738, 20.258], [-14.393, -2.808, 20.258], [-18.46, -2.808, 20.258], [-18.321, 1.333, 20.258], [-20.562, -4.879, 20.258], [-20.423, -0.738, 20.258], [-14.185, 3.404, 22.295], [-12.221, 1.333, 22.295], [-10.257, -0.738, 22.295], [-16.287, 1.333, 22.295], [-14.324, -0.738, 22.295], [-18.39, -0.738, 22.295], [-16.426, -2.808, 22.295], [-20.493, -2.808, 22.295], [-18.529, -4.879, 22.295]]}, "run_times": ["search of a film's placings with PET-MAD (100 atoms): 65 s on 16 vCPUs (AMD EPYC).", "r²SCAN+rVV10 relaxation of a slab, 5 runs (36 to 100 atoms): 50 to 229 s each on 16 vCPUs (AMD EPYC, Intel Xeon)."]}